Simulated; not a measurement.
{"formula": "Na2NpI6", "space_group": "R-3", "property": "effective masses", "method": {"name": "r²SCAN+rVV10 without spin–orbit coupling or phonons, as the bare bands' conductivity masses, averaged over each edge's carriers at 300 K", "program": "The DFT code and BoltzTraP2 26.3.1"}, "notes": ["A carrier's mass is the harmonic mean over directions.", "The distance to the next band is the least at one k-point, among the states within 0.1 eV of the edge.", "The masses are averaged over magnetic domains.", "The moments are held in their order, which a real crystal may have lost at 300 K. Another order, even of nearly the same energy, can halve or double a heavy mass.", "In reality an actinide's 5f bands are much changed by spin–orbit coupling and by correlation, which are left out, so the figures for any edge that is made of them are only a rough guide.", "The remaining notes are on the crystal's structure and ground state.", "A partly filled 5f shell has several states in r²SCAN, and a calculation can end in one that is up to 0.1 eV per atom above the lowest, with another gap and another ranking of the magnetic orders.", "The ground state's moments on neptunium are the spins alone, without the orbital moments that spin–orbit coupling brings. The real moments on neptunium, and their order, may be quite different, or they may vanish.", "r²SCAN puts the filled 5f levels of neptunium too high and the empty ones too low, so the real gap may be much wider than r²SCAN's, as it was by 1.5 to 2 eV in our tests of three dioxides.", "With spin–orbit coupling a gap in r²SCAN+rVV10 is usually too narrow, so it needn't be nearer the real one than the gap without.", "r²SCAN+rVV10 can choose the wrong magnetic order, or give one to a crystal that really has none."], "caution": "Some of these results are doubtful; see the notes after them.", "values": {"electron_mass_mₑ": 14, "electron_masses_by_direction_mₑ": {"in the ab plane": 23, "along c": 8.2}, "electron_density_of_states_mass_mₑ": 11, "effective_density_of_conduction_states_at_300_K_per_cm3": 8.6e+20, "distance_to_the_next_conduction_band_of_its_spin_eV": 0.0, "hole_mass_mₑ": 7.1, "hole_masses_by_direction_mₑ": {"in the ab plane": 11, "along c": 4.2}, "hole_density_of_states_mass_mₑ": 6.3, "effective_density_of_valence_states_at_300_K_per_cm3": 3.9e+20, "distance_to_the_next_valence_band_of_its_spin_eV": 0.0}, "structure": {"cell": {"a": 7.695, "c": 20.71}, "sites": [["Na", "6c", 0, 0, 0.3305], ["Np", "3a", 0, 0, 0], ["I", "18f", -0.0064, 0.3128, 0.9146]], "relaxed_in": "r²SCAN+rVV10", "starting_structure": "a calculated one, made by putting other elements into a structure from the Materials Project or the Crystallography Open Database and relaxing it with the learned potential PET-OMat"}, "ground_state": {"method": "r²SCAN+rVV10", "program": "dft", "energy_above_hull_meV_per_atom": 0, "magnetic_order": "antiferromagnetic"}, "notes_on_the_results": {"notes": ["The magnetic cell is twice as large as the crystal's primitive cell. That folds the bands, so the next band can be the same one, brought from another wavevector.", "The remaining notes are on the crystal's structure and ground state.", "The spins lie 7.7 Å or more apart and hardly couple, so they would be paramagnetic at all but the lowest temperatures.", "The ground state's band edges weren't searched for again with spin–orbit coupling, so its gap with that may be too wide."], "on_the_method": {"known_error": "We have no test on magnets or on bands as narrow as its electrons' and holes', whose masses depend strongly on the functional, and whose real carriers often hop as small polarons."}}, "run_times": {"this_property": ["r²SCAN+rVV10 single point with band energies, 5 runs (18 atoms, 64 k-points, spin-polarised): from 4.3 min (bands at 37 k-points) to 13 min (bands at 272 k-points) on 16 vCPUs (Intel Xeon), summing to 41 min.", "BoltzTraP2, band interpolation and Boltzmann transport (18 atoms, 30 bands, 564 irreducible k-points): 6 s on 4 vCPUs (AMD EPYC).", "Together these used 11 vCPU-hours."]}}